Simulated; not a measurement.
{"molecule": "B(OH)2", "what": "The cross section and rate for the ionisation of dihydroxoboron by electrons, with its polarisability, in the gas", "formula": "H2BO2", "ligands": {"OH": "hydroxo"}, "about": "Each species is calculated as one molecule in vacuum, in its lowest form found. Molecules are chosen to fill series, and some have never been made.", "series": ["The ions of M(OH)2, in the gas", "The ions of B(OH)X, in the gas", "The ions of BX2, in the gas", "The ions of BH₂₋ₙ(OH)ₙ, in the gas", "The ions of BMe₂₋ₙ(OH)ₙ, in the gas", "The ions of BF₂₋ₙ(OH)ₙ, in the gas", "The ions of BCl₂₋ₙ(OH)ₙ, in the gas", "The ions of B(OH)ₙ, in the gas"], "method": {"structure": "The lowest form found of the neutral, a doublet, from starts that the learned potential OrbMol-v2 proposed. It was relaxed in ωB97X-D3(BJ), in PySCF.", "cross_section": "The binary-encounter-Bethe (BEB) model of Kim and Rudd (Phys. Rev. A 50, 3954), a formula with no fitted constant, on the binding and kinetic energies of Hartree–Fock orbitals from PySCF 2.15.1. Those are in def2-TZVP. The level with the largest share (100%) of the orbital that ωB97X-D3(BJ)'s ion lacks is moved to ωB97M-V's vertical ionisation energy, as is any that lies above that, and the others keep Hartree–Fock's energies, which are often too deep. The rates depend strongly on those levels, so they're rougher than the peak. It's the total over all the ions that a collision gives, but leaves out excitation followed by autoionisation. Orbitals of like energies are listed together.", "on_G₀W₀'s_levels": "The same sum, on ωB97X-D3(BJ)'s orbitals in that basis, with their binding energies from PySCF's G₀W₀ (density-fitted, by analytic continuation), and with no level moved. Each estimates a band of the photoelectron spectrum, without spin–orbit coupling, though beyond about 20 eV a real band often breaks up into satellites. Levels that DFT puts deeper than 40 eV only keep DFT's energies, and are marked so. A level's make-up is Löwdin's, in the free atoms' orbitals. Each spin has levels of its own, which only roughly stand for the ion's multiplets.", "dipole_and_polarisability": "ωB97M-V without its VV10 term, in PySCF, with all electrons in x2c-TZVPPall and diffuse functions. The polarisability is the electronic part alone, from the dipole in small static fields."}, "checks_against_measurements": ["On 13 measured peak cross sections of main-group molecules (etchants, CO2 and halides of Si, Ga, Ge and Sn), BEB on Hartree–Fock's levels is off by a mean of 1.54 Å² (20.6%), and it misses the limits that were set beforehand (20% in values, 50% in their differences, and 85% of those with the right sign). Its mean signed error is -9.8%, and its largest is 3.71 Å². Its differences between related molecules are 38% off, and 10 of the 11 that are clearly not zero have the right sign. On those 13, BEB on G₀W₀'s levels is off by 22.7%, and misses the limits too. On 7 more (alcohols, oxides of nitrogen and C2H2), which are too few to judge, the two are off by 12.5% and 20.6%, or 16.1% and 19.5% with a rough value for SiMe4.", "The rates, and the cross sections away from the peak, aren't checked.", "On 240 measured photoelectron bands up to 20 eV, of 50 small closed-shell molecules with no metal (matched in order), G₀W₀ is off by a mean of 0.24 eV (1.6%) and at most 1.0 eV, which passes the limit of 3% that was set beforehand. On 58 measured first bands of closed shells, many with heavy atoms, G₀W₀ is off by a mean of 0.15 eV (1.3%) and at most 0.5 eV, which passes the limit of 3% that was set beforehand. Radicals' aren't checked.", "On 16 measured polarisabilities (of hydrides, halides, three metallocenes and OsO4), ωB97M-V is off by a mean of 0.31 Å³ (3.6%), which passes the limit of 6% that was set beforehand, as do its trends. It had no case like this one, so this counts as unchecked."], "vertical_ionisation_energy_eV": {"ωB97M-V": 8.36, "PBE0-D3(BJ)": 8.6, "r²SCAN-D4": 8.57, "B2GP-PLYP-D3(BJ)": 8.47, "CCSD(T)": 8.46}, "Hartree–Fock_orbitals_[binding_eV,kinetic_eV,electrons]": [[9.5, 35.4, 1, "moved to the ionisation energy"], [14.0, 61.9, 2], [15.8, 52.5, 2], [16.0, 59.5, 2], [16.5, 61.5, 1], [17.6, 53.7, 1], [18.9, 57.1, 2], [21.7, 51.0, 2], [37.0, 73.8, 2], [37.8, 71.6, 2], [208.4, 296.7, 2], [560.0, 794.4, 4]], "BEB_cross_section_Å²": {"10 eV": 0.158, "12 eV": 0.346, "15 eV": 0.617, "20 eV": 1.44, "30 eV": 3.03, "50 eV": 4.56, "70 eV": 5.08, "100 eV": 5.16, "200 eV": 4.38, "500 eV": 2.72, "1000 eV": 1.69}, "its_peak": {"eV": 90, "Å²": 5.18}, "BEB_rate_coefficient_for_Maxwellian_electrons_m³_per_s": {"kT = 2 eV": {"value": 1.7e-16, "with_the_methods'_highest_and_lowest_ionisation_energies": [1.5e-16, 1.7e-16]}, "kT = 3 eV": {"value": 1.1e-15, "with_the_methods'_highest_and_lowest_ionisation_energies": [9.7e-16, 1.1e-15]}, "kT = 5 eV": {"value": 6e-15, "with_the_methods'_highest_and_lowest_ionisation_energies": [5.7e-15, 6e-15]}, "kT = 10 eV": {"value": 3.1e-14, "with_the_methods'_highest_and_lowest_ionisation_energies": [3e-14, 3.1e-14]}}, "on_G₀W₀'s_levels": {"G₀W₀_levels_[binding_eV,kinetic_eV,electrons,make-up]": [[8.6, 36.2, 1, "37% B 2s, 33% B 2p"], [12.8, 63.8, 2, "99% O 2p"], [14.5, 62.1, 1, "86% O 2p"], [14.6, 51.8, 2, "80% O 2p"], [15.0, 60.8, 2, "82% O 2p"], [15.8, 55.1, 1, "70% O 2p"], [17.9, 58.8, 2, "74% O 2p"], [20.5, 51.8, 2, "72% O 2p"], [32.2, 74.6, 2, "71% O 2s"], [32.9, 72.3, 2, "68% O 2s"], [187.9, 296.2, 2, "99% B 1s", "DFT's"], [523.6, 793.8, 4, "100% O 1s", "DFT's"]], "BEB_cross_section_Å²": {"10 eV": 0.125, "12 eV": 0.302, "15 eV": 0.657, "20 eV": 1.72, "30 eV": 3.47, "50 eV": 5.13, "70 eV": 5.66, "100 eV": 5.72, "200 eV": 4.81, "500 eV": 2.97, "1000 eV": 1.84}, "its_peak": {"eV": 88, "Å²": 5.75}, "BEB_rate_coefficient_for_Maxwellian_electrons_m³_per_s": {"kT = 2 eV": 1.6e-16, "kT = 3 eV": 1.1e-15, "kT = 5 eV": 6.7e-15, "kT = 10 eV": 3.5e-14}, "agreement": "Its first level, at 8.59 eV, is 3% above ωB97M-V's vertical ionisation energy. Its peak is 11% above that on Hartree–Fock's levels, and its rate at kT = 3 eV is 3% above theirs."}, "in_ωB97M-V": {"dipole_moment_D": 1.58, "mean_polarisability_Å³": 4.42}, "atoms_in_ωB97X-D3(BJ)_Å": "B 0.000 0.000 0.000; O 0.242 -0.597 -1.191; H 0.563 0.009 -1.862; O -0.448 -0.723 1.054; H -0.586 -0.196 1.844", "run_times": ["ωB97X-D3(BJ) relaxations of a neutral species, with its vibrations, and its single points in four functionals and with spin–orbit coupling, and its ions at that structure, its Hartree–Fock orbitals and its dipole in small fields, in PySCF (5 atoms): 107 s on 4 vCPUs (AMD EPYC).", "ωB97X-D3(BJ) single points of a neutral and its cation, with the neutral's Hartree–Fock orbitals and G0W0 levels, in PySCF (5 atoms): 12 s on 4 vCPUs (AMD EPYC)."]}